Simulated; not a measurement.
{"material": "amorphous HfO₂", "nominal_atomic_percent": {"Hf": 33.33, "O": 66.67}, "how_its_cells_were_made": "The learned potential PET-MAD-S 1.6 cooled 6 melts of about 99 atoms (starting temperature 4300 to 4500 K) at 95 to 99 K/ps, with its pressure corrected to DFT's, to 45% of their starting temperature, and then to 300 K in a few ps. VASP, in r²SCAN+rVV10 without spin, then relaxed each glass's atoms and volume at 0 K. Springs kept the hot anions from pairing. So fast a quench leaves more disorder than a real glass has, and the composition may really crystallise or unmix.", "cell": "Number 5 of 6. One cell's values scatter about the glass's.", "atoms_in_the_cell": {"Hf": 33, "O": 66}, "structure": {"method": "A learned potential's quench, last relaxed in r²SCAN+rVV10 by our DFT code.", "cubic_cell_side_angstrom": 10.547, "positions_angstrom": {"Hf": [[5.97, 4.5, 8.47], [3.47, 5.08, 6.13], [5.05, 6.21, 0.45], [8.85, 6.31, 9.54], [6.97, 1.71, 1.44], [2.02, 4.35, 0.31], [9.33, 8.52, 7.27], [6.45, 8.58, 3.01], [3.76, 1.85, 1.36], [9.0, 2.79, 9.73], [4.82, 9.54, 0.44], [7.97, 9.32, 0.43], [8.95, 10.24, 4.01], [3.07, 2.61, 8.27], [2.48, 1.97, 4.76], [5.85, 8.15, 8.05], [6.64, 6.13, 5.61], [2.3, 7.15, 9.1], [0.62, 7.88, 4.7], [1.05, 0.1, 9.76], [2.43, 9.79, 6.72], [6.57, 0.99, 8.68], [4.98, 4.37, 3.15], [10.15, 2.46, 2.13], [0.34, 4.89, 7.37], [3.65, 7.5, 3.79], [1.73, 9.93, 2.19], [0.66, 4.88, 3.91], [7.88, 2.9, 5.72], [8.1, 5.35, 2.6], [10.31, 1.39, 7.06], [0.4, 7.05, 1.43], [5.6, 10.41, 5.73]], "O": [[6.38, 4.98, 1.62], [0.54, 6.45, 10.01], [10.11, 10.16, 8.17], [5.31, 8.33, 4.73], [4.81, 5.81, 4.74], [8.3, 1.9, 7.8], [0.61, 0.89, 1.23], [8.59, 1.23, 2.65], [0.15, 3.47, 0.52], [6.93, 4.28, 4.23], [6.76, 6.17, 9.4], [2.03, 0.9, 8.01], [0.07, 1.83, 9.1], [6.3, 9.6, 9.57], [6.85, 2.98, 9.48], [5.28, 1.14, 0.22], [2.28, 6.11, 4.53], [6.92, 10.16, 4.2], [7.43, 7.48, 6.88], [9.33, 4.49, 8.81], [6.36, 7.89, 0.97], [1.75, 4.25, 8.84], [9.39, 4.02, 3.41], [8.34, 3.19, 1.13], [4.34, 8.91, 2.34], [1.04, 2.86, 3.56], [8.97, 6.34, 1.0], [8.5, 8.94, 2.33], [2.03, 3.47, 6.42], [4.45, 3.8, 7.31], [7.26, 4.56, 6.79], [4.4, 7.85, 9.66], [9.93, 3.35, 6.45], [4.74, 1.4, 8.23], [4.39, 6.22, 2.37], [0.54, 9.01, 0.6], [9.89, 6.69, 7.82], [9.05, 1.15, 5.39], [1.16, 0.73, 5.71], [6.87, 9.96, 7.25], [0.32, 9.75, 3.58], [2.95, 10.4, 0.47], [7.31, 6.82, 3.74], [6.47, 10.22, 1.63], [2.89, 6.28, 0.26], [2.72, 2.41, 10.27], [2.28, 6.21, 7.35], [9.23, 8.63, 5.24], [0.77, 8.51, 6.59], [2.86, 0.95, 2.96], [3.43, 3.78, 1.77], [3.72, 3.57, 4.55], [5.46, 2.4, 2.53], [4.55, 4.63, 9.86], [8.58, 8.3, 9.35], [4.39, 9.12, 7.11], [3.73, 0.64, 5.63], [0.07, 5.84, 5.59], [1.85, 7.91, 2.63], [5.16, 6.28, 7.19], [10.11, 6.64, 3.29], [8.11, 0.77, 10.37], [2.05, 9.07, 8.77], [2.53, 8.81, 4.89], [1.2, 5.27, 1.99], [6.35, 1.75, 5.86]]}}, "density": {"method": "The volume that VASP's r²SCAN+rVV10 gave after the learned potential's quench.", "known_error": "It was 4% from the measured density (root mean square) in 45 oxide glasses and dense films.", "g_per_cm3": 9.83}, "thermal_conductivity": {"method": "Calculated by the harmonic theory of Allen and Feldman, in r²SCAN+rVV10 without spin, by our plane-wave PAW DFT code. That relaxed the cell's atoms again at its volume, to 0.003 eV/Å, and found its force constants by perturbation theory, at 500 eV and Γ. They were interpolated to 4×4×4 wavevectors, with the long-ranged forces of the Born charges. A mode's diffusivity sums its couplings to the others by the heat flux, and we gave that sum's delta function a Gaussian's standard deviation of 1.1 meV, which is four spacings of the lower half of the modes. The modes have Bose–Einstein statistics, and the structure is frozen at every temperature. Anharmonicity, the long free paths of sound waves, any electrons' heat and a film's interfaces are left out.", "known_error": "It usually reads low, and it failed its check on films. For about 55 bulk oxide glasses at room temperature, it gave a median 0.8 of the measured value, and 0.65 to 1.1 for eight in ten. About a quarter of those were measured as diffusivities, which we multiplied by our own heat capacities. For 19 oxide and nitride films the median was 0.8 too, but that range was 0.5 to 1.6, and it predicted the changes between one laboratory's films no better than assuming none. In–Zn and In–Ga–Zn oxides read 0.45 to 0.75, and no oxide of Hf or Zr could be checked. Other temperatures are nearly unchecked, and the cold values can be much lower still, as Si₃N₄'s was at 100 K.", "at_300_k_w_per_m_k": 0.905, "along_x_y_and_z_at_300_k_w_per_m_k": [0.888, 0.892, 0.936], "by_temperature_w_per_m_k": {"100 K": 0.434, "150 K": 0.604, "200 K": 0.737, "250 K": 0.835, "300 K": 0.905, "400 K": 0.995, "500 K": 1.04, "600 K": 1.07}}, "dielectric_response": {"method": "Perturbation theory in r²SCAN+rVV10 by our DFT code, on a shifted 2×2×2 mesh, with the ions' part from the harmonic modes at Γ. One soft mode can dominate that part in a cell.", "known_error": "These weren't themselves checked against measurements. In 356 oxide cells both constants were a median 2% above those of a method in VASP, whose static constant erred by about 25% against measured oxides. That one was 1.6 to 1.8 times too high for five of nine films with much La or Zr, and only 0.4 to 0.6 of the four highest measured constants, those of Nb₂O₅, SrTa₂O₆, LaLuO₃ and a bismuth borate.", "electronic_dielectric_constant": 4.55, "static_dielectric_constant": 20.7, "mean_born_charges_e": {"Hf": 5.06, "O": -2.53}}, "run_times": ["r²SCAN+rVV10 relaxation, perturbation theory with a field and Allen–Feldman sums in our DFT code (99 atoms): 1,004 s on 16 vCPUs (AMD EPYC)."]}